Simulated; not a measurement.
{"formula": "FeF3", "space_group": "Fd-3m", "property": "magnetic ordering temperature, exchange couplings and magnons", "method": {"name": "r²SCAN+U (U = 2.5 eV on Fe) fit to collinear orders' energies, with a classical Monte Carlo", "program": "The DFT code and UppASD 6.0.2", "known_error": "On oxides and fluorides with a U it was mostly too low, and came within a quarter of the measured ordering temperature for 7 of 9 in our first test but only 1 of 11 in a second, where it gave 0.1 to 2 times the measured one, and it was far too high for a ferromagnetic iodide."}, "notes": ["These values belong to the calculated collinear order, which may well not be the real one, and another order would have others.", "The couplings are from the energies of collinear orders, with the relaxed crystal held. 10 runs were made, in cells of up to 32 atoms. The k-meshes have 25 to 64 points. The order's distortion, which is averaged out of the structure, is left out of these runs too. It lowers the calculated order, so the model can understate that order's stability and its ordering temperature.", "The model leaves out anisotropy, which can hold a collinear order against a small gain.", "The Curie–Weiss temperature is much rougher than an ordering temperature, and can have the wrong sign where couplings compete.", "A coupling's neighbours are the number of such pairs that an atom of its first site has, on average.", "With the same couplings, quantum spins S would have mean-field and Curie–Weiss temperatures (S + 1)/S times as large as these classical ones.", "With a U the couplings and magnons may still be too strong. Classical spins order too low, which can hide that in the temperature.", "The remaining notes are on the crystal's structure and ground state.", "A real form can lie above another if it is made at high pressure or temperature. DFT can also misrank two forms, as r²SCAN puts rutile above anatase, and hcp Co above bcc.", "In our tests on five chlorides and bromides, the gap in r²SCAN with a U was up to 1.5 eV too narrow. We have tested no fluoride, whose gap may be several eV too narrow.", "r²SCAN+U can choose the wrong magnetic order, or give one to a crystal that really has none."], "caution": "Some of these results are doubtful; see the notes after them.", "structure": {"origin_choice": 2, "cell": {"a": 10.363}, "sites": [["Fe", "16c", 0, 0, 0], ["F", "48f", 0.3106, 0.125, 0.125]], "relaxed_in": "r²SCAN+U (U = 2.5 eV on Fe)", "starting_structure": "a measured one from the Crystallography Open Database"}, "values": {"neel_temperature_K": null, "mean_field_temperature_K": null, "curie_weiss_temperature_K": -492, "model_keeps_the_order": false, "magnon_bandwidth_meV": null, "mean_spins_with_what_they_induce_μB": {"Fe": 5.0}, "chief_couplings": [{"pair": "Fe–Fe", "distance_Å": 3.66, "neighbours": 6, "spins": "67% opposed", "J_meV": -20.6}, {"pair": "Fe–Fe", "distance_Å": 6.35, "neighbours": 12, "spins": "33% opposed", "J_meV": -0.25}, {"pair": "Fe–Fe", "distance_Å": 7.33, "neighbours": 6, "spins": "67% opposed", "J_meV": -0.16}]}, "measured": ["The measured magnetic order is antiferromagnetic, in an all-in/all-out pattern, by neutron diffraction, at low temperature (quoted by Sadeghi et al., arXiv:1407.0849, 2014).", "The measured Néel temperature is about 20 K, by neutron scattering and Mössbauer spectroscopy (quoted by Sadeghi et al., arXiv:1407.0849, 2014).", "A real order can be non-collinear, or repeat over a longer distance than any of the few arrangements that are calculated.", "Measured on FeF3 (R-3c): Curie-Weiss temperature -610 K (crystalline).", "Measured on FeF3 (rhombohedral, R-3c): Curie-Weiss temperature -610 K (single crystal)."], "ground_state": {"method": "r²SCAN+U", "program": "dft", "energy_above_hull_meV_per_atom": 31, "magnetic_order": "antiferromagnetic"}, "notes_on_the_results": {"notes": ["They are fitted to E = −Σ J e·e over pairs of unit vectors, so a positive J favours parallel spins. There are 4 couplings, out to 7.3 Å, which take in those of longer bonds. Of the couplings, 1 is too small to tell from none, and taken as none. The fit misses the energies by 0.05 meV per spin, where those energies span 84 meV per spin.", "All of one atom's couplings add up to: Fe +40.5 meV. In such a sum each counts as positive where it favours this order. In the model, parallel spins lie 84 meV per spin above this order, with the structure held.", "Cooled in UppASD, the model ends in another collinear order, 0.35 meV per spin below this order. That gain is 1.7% of the cooled state's energy. In that state the Fe–Fe pairs at 3.66 Å that are parallel in this order have a mean cosine of −1.00, and the Fe–Fe pairs at 3.66 Å that are opposed in this order have a mean cosine of 0.00.", "In a classical Monte Carlo (UppASD) it is disordered even at a twenty-fifth of the 159 K of mean field, so no ordering temperature or magnons are given.", "The remaining notes are on the crystal's structure and ground state.", "The crystal lies 31 meV per atom above another structure of this formula, a measured one (COD 1000476) in space group R-3c.", "In its magnetic order, a distortion shifts atoms by up to 0.01 Å, which is averaged out in the structure that is given."]}, "run_times": {"this_property": ["r²SCAN+U single point, 5 runs (32 atoms, spin-polarised): from 12 s (25 k-points) to 18 s (36 k-points) on 16 vCPUs (AMD EPYC), summing to 75 s.", "r²SCAN+U single point, 5 runs (spin-polarised): from 13 s (16 atoms, 4×4×4 k-mesh) to 30 s (32 atoms, 25 k-points) on 4 vCPUs (AMD EPYC), summing to 1.8 min.", "UppASD, classical Heisenberg Monte Carlo temperature scan with the model's ground state (8 spins and 96 couplings per cell, supercells of some thousands of spins): 18 s on 16 vCPUs (AMD EPYC).", "Together these used 32 vCPU-minutes."]}}